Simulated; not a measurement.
{"formula": "RbAgPtBr6", "space_group": "P312", "property": "refractive index and optical absorption", "method": {"name": "r²SCAN+rVV10 by independent particles, moved to HSE06's gap, without excitons, local fields, phonons or spin–orbit coupling", "program": "dft", "known_error": "In our tests on 54 crystals with direct gaps over 1.2 eV, it missed the refractive index measured below the gap by 3% on average, while Abbe numbers were about a quarter too high, and absorption near the edge was often only half the measured."}, "notes": ["If p, d or f levels of Pt form a band edge, spin–orbit coupling mixes them, which can brighten a weak or forbidden transition, though not one that parity forbids.", "The onsets share the error of HSE06's gap. In our tests on nine compounds of Pd, Pt or Ir without moments, none an oxide, fluoride or chloride, HSE06 missed the measured gap by 0.3 eV on average, either way.", "Coordinates of k are in the reciprocal axes of the conventional cell.", "The remaining notes are on the crystal's structure and ground state.", "r²SCAN+rVV10 puts Cu's and Ag's filled d levels too high, so such a compound's gap is typically 1 to 2 eV too narrow, and can close."], "structure": {"cell": {"a": 7.006, "c": 7.202}, "sites": [["Rb", "1a", 0, 0, 0], ["Ag", "1d", "1/3", "2/3", 0.5], ["Pt", "1f", "2/3", "1/3", 0.5], ["Br", "6l", 0.3856, 0.0383, 0.7003]], "relaxed_in": "r²SCAN+rVV10", "starting_structure": "a calculated one from the Alexandria database"}, "values": {"refractive_index_at_long_wavelengths": 2.04, "electronic_permittivity": 4.14, "refractive_index_at_589_nm": 2.3, "refractive_index_at_589_nm_by_polarisation": {"across c": 2.39, "along c": 2.12}, "birefringence_at_long_wavelengths": 0.087, "birefringence_at_589_nm": 0.272, "abbe_number": null, "onset_of_direct_absorption_at_1_per_μm_eV": 2.19, "onset_above_band_gap_eV": 0.1, "onset_of_direct_absorption_at_10_per_μm_eV": 2.31, "direct_absorption_at_589_nm_per_μm": 0, "efficiency_of_an_ideal_solar_cell_0.5_μm_thick_by_direct_absorption_percent": 11.7}, "ground_state": {"method": "r²SCAN+rVV10", "program": "dft", "energy_above_hull_meV_per_atom": 98, "magnetic_order": "none"}, "notes_on_the_results": {"notes": ["Every transition is moved up by 0.95 eV, which makes the least direct gap 2.18 eV, as in HSE06. The band gap in HSE06 is 2.09 eV, and without phonons nothing is absorbed between the two.", "The transition across r²SCAN+rVV10's least direct gap, at a point near k = (0.67, −0.33, 0.08), is forbidden or nearly so: its Kane energy 2|p|²/m is under 0.01 eV. No transition at that point up to 3.0 eV higher has a mean Kane energy of 1 eV.", "The polarisations' onsets lie close together: their spread, from where one reaches 1 per μm to where all do, is 0.04 eV.", "Up to 9 eV, the mean ε₂, smoothed by 0.1 eV, has 6 peaks, of which the lowest in energy and the most prominent are 1.9 at 2.4 eV, 6.4 at 4.0 eV, 2.8 at 4.9 eV and 8.8 at 5.8 eV.", "The mean index doesn't rise from 656 nm to 486, where it is 2.19 and 1.86, so it has no Abbe number.", "Sunlight (AM1.5G) offers 12.6 mA/cm² above the band gap of 2.09 eV, of which a film 500 nm thick on a mirror, with no reflection at its front, absorbs 7.1 by direct transitions. With only the radiative loss of a perfect absorber with that gap, a film's efficiency would be 11.7%."]}, "run_times": {"this_property": ["HSE06 single point with band energies (9 atoms, 4×4×4 k-mesh, bands at 4 k-points): 2.1 min on 16 vCPUs (Intel Xeon).", "r²SCAN+rVV10 single point with independent-particle optics (9 atoms, 4×4×4 k-mesh, 102 bands, k·p interpolation between the k-points): 33 s on 4 vCPUs (AMD EPYC).", "r²SCAN+rVV10 single point with independent-particle optics (9 atoms, 4×4×4 k-mesh, 1 k-point for the optics, 21 empty bands): 40 s on 4 vCPUs (Intel Xeon).", "Together these used 39 vCPU-minutes."]}}